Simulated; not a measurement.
{"formula": "Y7Ru6Sn23", "space_group": "P-3m1", "property": "Mössbauer parameters", "of": {"nucleus": "99Ru"}, "method": {"name": "r²SCAN", "program": "dft", "known_error": "In our tests its isomer shifts missed 11 measured ones by 0.06 mm/s on average, of a range of 1.9."}, "notes": ["The parameters are for atoms at rest. Velocities are for the γ ray of 89.4 keV. The coupling is eQVzz, for the excited level's tabulated quadrupole moment Q of +231 mb (Stone, IAEA, INDC(NDS)-0833, 2021).", "The isomer shift is against Ru metal, from the density at the nucleus by a straight line that is fitted to the measured shifts of 11 sites. Four of those are complex ions, which we calculated in salts of our own choice. We haven't compared this nucleus's calculated couplings with measured ones.", "Spin–orbit coupling is left out, which can move the gradients at and beside Sn. In our tests it moved some heavy elements' by next to nothing, and Bi's in Bi₂Se₃ by over half."], "structure": {"cell": {"a": 9.834, "c": 9.993}, "sites": [["Y", "1a", 0, 0, 0], ["Y", "6i", 0.484, 0.516, 0.302], ["Ru", "6i", 0.1693, 0.8307, 0.7979], ["Sn", "1b", 0, 0, 0.5], ["Sn", "2d", "1/3", "2/3", 0.1253], ["Sn", "2d", "1/3", "2/3", 0.8234], ["Sn", "6g", 0.348, 0, 0], ["Sn", "6i", 0.1166, 0.8834, 0.2778], ["Sn", "6i", 0.2227, 0.7773, 0.5386]], "relaxed_in": "r²SCAN", "starting_structure": "a guess, made by putting other elements into another crystal's structure, and relaxing or resizing it with learned potentials"}, "values": {"sites": {"Ru": {"isomer_shift_mm_per_s": -0.52, "quadrupole_coupling_mm_per_s": 0.22, "Vzz_1e21_V_per_m2": 2.83, "asymmetry": 0.32, "Vzz_axis": "at 41° to its shortest bond (to Sn)"}}}, "ground_state": {"method": "r²SCAN", "program": "dft", "energy_above_hull_meV_per_atom": 0, "magnetic_order": "none"}, "notes_on_the_results": {"notes": ["By Löwdin's projections, Ru's d orbitals hold 7.61 electrons, and dxy + dx²−y² − (dxz + dyz)/2 − dz² is +0.04, with z along the axis of Vzz. These counts move charge from anions to cations, so they compare only between sites with like neighbours, and to about 0.03 electron. A positive imbalance makes Vzz more positive, but uneven p orbitals, which aren't counted, often outweigh it."]}, "run_times": {"this_property": ["r²SCAN single point with electric field gradients, 2 runs (36 atoms): 19 s (144 k-points) and 30 s (5×5×5 k-mesh) on 16 vCPUs.", "r²SCAN single point (36 atoms, 5×5×5 k-mesh): 76 s on 16 vCPUs (Intel Xeon).", "Together these used 33 vCPU-minutes."]}}